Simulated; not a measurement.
{"formula": "GdTiSbO6", "space_group": "P312", "property": "band gap", "method": {"name": "HSE06, without phonons or spin–orbit coupling, but for the values that name the coupling", "program": "dft", "known_error": "In our tests on 35 oxides of early transition metals to which it gave over 4 eV, HSE06's gap was always wider than the measured one, mostly an edge of absorption, by 1.0 eV on average."}, "notes": ["The least direct gap is taken within one spin.", "HSE06's band edges were sought on its k-mesh, at points where the ground state's bands lie at or near their edges, and where its own levels pointed to a narrower gap. So a place that symmetry doesn't fix is usually taken from those bands, and is only rough.", "That is with the moments along c, and is only an estimate, since a magnet's band edges may be other states in the two methods.", "Coordinates of k are in the reciprocal axes of the conventional cell.", "The remaining notes are on the crystal's structure and ground state.", "r²SCAN can choose the wrong magnetic order, or give one to a crystal that really has none."], "caution": "The crystal's structure or ground state is in some doubt; see the notes after the results.", "values": {"band_gap_eV": 4.62, "gap_type": "indirect", "valence_top_at": "near k = (0.33, 0, 0)", "conduction_bottom_at": "Γ", "least_direct_gap_eV": 4.75, "least_direct_gap_at": "Γ", "band_gap_with_spin_orbit_eV": 4.62}, "structure": {"cell": {"a": 5.187, "c": 4.938}, "sites": [["Gd", "1a", 0, 0, 0], ["Ti", "1d", "1/3", "2/3", 0.5], ["Sb", "1f", "2/3", "1/3", 0.5], ["O", "6l", 0.0019, 0.366, 0.2811]], "relaxed_in": "r²SCAN", "starting_structure": "a calculated one, made by putting other elements into a structure from the Materials Project or the Crystallography Open Database and relaxing it with the learned potential PET-OMat"}, "ground_state": {"method": "r²SCAN", "program": "dft", "energy_above_hull_meV_per_atom": 15, "band_gap_eV": 3.36, "band_gap_with_spin_orbit_eV": 3.36, "magnetic_order": "ferromagnetic", "kind_of_order_is_decided_in_this_method": false}, "notes_on_the_results": {"notes": ["Both edges belong to the majority spin.", "Spin–orbit coupling doesn't change the gap in r²SCAN on this structure, and so is taken not to change HSE06's.", "The remaining notes are on the crystal's structure and ground state.", "The magnetic order is undecided, since the lowest states are too close to rank with confidence."]}, "run_times": {"this_property": ["HSE06 single point with band energies (9 atoms, 4×4×4 k-mesh, bands at 2 k-points, spin-polarised): 34 s on 16 vCPUs (AMD EPYC)."]}}